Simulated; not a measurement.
{"formula": "Ca3F7", "space_group": "C2/m", "property": "band gap and magnetic moments under pressure", "method": {"name": "r²SCAN, from cells of slightly less and more volume with the shape and atoms relaxed, at 0 K", "program": "dft", "known_error": "In our tests of r²SCAN on nine mostly stiff crystals without moments, the gap's dE/d ln V was on average 1.0 eV from the measured one and its dE/dP 7 meV per GPa, though a soft crystal's error per GPa can be many times that, and those tests say nothing of a magnet's slopes."}, "notes": ["The remaining notes are on the crystal's structure and ground state.", "Where the moments lie on non-metals, the gap in r²SCAN can be far narrower than a hybrid functional's.", "r²SCAN can choose the wrong magnetic order, or give one to a crystal that really has none."], "caution": "Some of these results are doubtful; see the notes after them.", "structure": {"cell": {"a": 6.686, "b": 3.834, "c": 9.963, "beta": 94.35}, "sites": [["Ca", "2a", 0, 0, 0], ["Ca", "4i", 0.3668, 0, 0.3184], ["F", "2c", 0, 0, 0.5], ["F", "4i", 0.0279, 0, 0.234], ["F", "4i", 0.2883, 0, 0.6073], ["F", "4i", 0.3423, 0, 0.081]], "relaxed_in": "r²SCAN", "starting_structure": "a calculated one from the Alexandria database"}, "values": {"gap_slope_with_pressure_meV_per_GPa": null, "gap_slope_with_log_volume_eV": null, "least_direct_gap_slope_with_log_volume_eV": 3.87, "log_moment_slope_with_log_volume": 0.14, "hydrostatic_bulk_modulus_GPa": 55.0}, "ground_state": {"method": "r²SCAN", "program": "dft", "energy_above_hull_meV_per_atom": 70, "band_gap_eV": 1.65, "magnetic_order": "ferromagnetic", "kind_of_order_is_decided_in_this_method": false}, "notes_on_the_results": {"notes": ["With 2% less and more volume (steps of 0.02 in ln V), and the shape and atoms relaxed, in the same magnetic order, the pressure changes by +1.35 and −0.85 GPa, which is a bulk modulus of 55.0 GPa. Each 1% of volume changes a by 0.29%, b by −0.06% and c by 0.81%, and the angles too.", "The r²SCAN gap changes by −74 meV when squeezed and by +65 meV when stretched. Those make no single slope, as the bottom of the conduction bands moves to another k-point when stretched. The squeezed side alone gives a dE/d ln V of 3.70 eV and the stretched side 3.26, and neither counts as a result.", "The least direct gap changes by −79 meV when squeezed and by +76 meV when stretched, so its dE/d ln V is 3.87 eV and its dE/dP is −70.4 meV per GPa.", "The integral of the spin density's size, which is 0.11 μB per atom, changes by −0.27% when squeezed and by +0.28% when stretched, so d ln m/d ln V is 0.14. The net moment doesn't change.", "The remaining notes are on the crystal's structure and ground state.", "The magnetic order is undecided, since the lowest states are too close to rank with confidence."]}, "run_times": {"this_property": ["r²SCAN relaxation in a fixed cell, 9 runs (10 atoms, 300 k-points, spin-polarised): from 10 s (1 step) to 27 s (6 steps) on 16 vCPUs (AMD EPYC), summing to 3.0 min.", "r²SCAN single point with band energies, 3 runs (10 atoms, 300 k-points, bands at 70 k-points, spin-polarised): 10 to 11 s each on 16 vCPUs (AMD EPYC), summing to 31 s.", "Together these used 55 vCPU-minutes."]}}